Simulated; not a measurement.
{"formula": "TiV5Mo4", "space_group": "P4/mmm", "property": "magnetic moments under pressure", "method": {"name": "r²SCAN, from cells of slightly less and more volume with the shape and atoms relaxed, at 0 K", "program": "dft", "known_error": "In our tests of r²SCAN on three strongly magnetic metals, the net moment's fall with pressure was within 12% of the measured one in two of them, but three times too small in YFe₂, and in 29 crystals whose d ln m/d ln V was 1 or more, another meta-GGA found no magnetic order in half, and typically differed by a factor of two in the rest."}, "notes": ["The remaining notes are on the crystal's structure and ground state.", "r²SCAN can give a metal moments that are too large, or that the real one lacks, and can choose the wrong order."], "caution": "The crystal's structure or ground state is in some doubt; see the notes after the results.", "values": {"log_moment_slope_with_log_volume": 7.63, "hydrostatic_bulk_modulus_GPa": 195}, "structure": {"cell": {"a": 3.068, "c": 15.436}, "sites": [["Ti", "1a", 0, 0, 0], ["V", "1d", 0.5, 0.5, 0.5], ["V", "2h", 0.5, 0.5, 0.1088], ["V", "2h", 0.5, 0.5, 0.303], ["Mo", "2g", 0, 0, 0.2023], ["Mo", "2g", 0, 0, 0.4013]], "relaxed_in": "r²SCAN", "starting_structure": "a calculated one from the Alexandria database"}, "ground_state": {"method": "r²SCAN", "program": "dft", "energy_above_hull_meV_per_atom": 33, "magnetic_order": "ferromagnetic", "kind_of_order_is_decided_in_this_method": false}, "notes_on_the_results": {"notes": ["With 2% less and more volume (steps of 0.02 in ln V), and the shape and atoms relaxed, in the same magnetic order, the pressure changes by +4.07 and −3.75 GPa, which is a bulk modulus of 195 GPa. Each 1% of volume changes a by 0.31% and c by 0.37%.", "The integral of the spin density's size, which is 0.28 μB per atom, changes by −15.85% when squeezed and by +14.67% when stretched, so d ln m/d ln V is 7.63. The net moment changes by −0.231 and +0.190 μB per formula unit.", "The remaining notes are on the crystal's structure and ground state.", "The magnetic order is undecided, since the lowest states are too close to rank with confidence."]}, "run_times": {"this_property": ["r²SCAN relaxation in a fixed cell, 5 runs (10 atoms, 576 k-points, spin-polarised): from 19 s (2 steps) to 33 s (3 steps) on 16 vCPUs (AMD EPYC), summing to 2.2 min."]}}